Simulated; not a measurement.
{"formula": "Sr3MgIn2", "space_group": "P4/mmm", "property": "electric field gradients and quadrupole couplings", "method": {"name": "r²SCAN", "program": "dft", "known_error": "In our tests on 74 crystals, 83 quadrupole couplings of various elements lay typically 10% from the measured ones, and within 25% four times in five, though small ones can be far off."}, "notes": ["The gradients are for atoms at rest. Vzz is the tensor's principal value of largest size. A coupling is the size of eQVzz/h, for the isotope's tabulated quadrupole moment Q (Stone, IAEA, INDC(NDS)-0833, 2021). A site's number counts its element's sites in the structure's order.", "Spin–orbit coupling is left out, which can move the gradients at and beside In. In our tests it moved some heavy elements' by next to nothing, and Bi's in Bi₂Se₃ by over half."], "caution": "Some of these results are doubtful; see the notes after them.", "structure": {"cell": {"a": 4.098, "c": 12.324}, "sites": [["Sr", "1a", 0, 0, 0], ["Sr", "2g", 0, 0, 0.3222], ["Mg", "1d", 0.5, 0.5, 0.5], ["In", "2h", 0.5, 0.5, 0.1636]], "relaxed_in": "r²SCAN", "starting_structure": "a calculated one from the Alexandria database"}, "values": {"sites": {"Sr1": {"Vzz_1e21_V_per_m2": 0.65, "asymmetry": 0.0, "isotope": "87Sr", "quadrupole_coupling_size_MHz": 4.8, "highest_NQR_line_MHz": 0.8}, "Sr2": {"Vzz_1e21_V_per_m2": -0.64, "asymmetry": 0.0, "isotope": "87Sr", "quadrupole_coupling_size_MHz": 4.75, "highest_NQR_line_MHz": 0.792}, "Mg": {"Vzz_1e21_V_per_m2": 0.32, "asymmetry": 0.0, "isotope": "25Mg", "quadrupole_coupling_size_MHz": 1.52, "highest_NQR_line_MHz": 0.456}, "In": {"Vzz_1e21_V_per_m2": -1.32, "asymmetry": 0.0, "Vzz_axis": "along c", "isotope": "115In", "quadrupole_coupling_size_MHz": 24.6, "highest_NQR_line_MHz": 4.09}}}, "ground_state": {"method": "r²SCAN", "program": "dft", "energy_above_hull_meV_per_atom": 46, "magnetic_order": "none"}, "notes_on_the_results": {"notes": ["By Löwdin's projections, In's p orbital along the axis of Vzz holds 0.79 electrons, and the two across it 0.72 each on average. These counts move charge from anions to cations, so they compare only between sites with like neighbours, and to about 0.03 electron. In our tests an imbalance of under 0.2 electron followed the gradient poorly.", "At Sr1, Sr2 and Mg, a coarser mesh of k-points may change the gradient by up to a quarter, or by 0.04 × 10²¹ V/m² where it is small."]}, "run_times": {"this_property": ["r²SCAN single point with electric field gradients (6 atoms, 1,960 k-points): 9 s on 16 vCPUs (AMD EPYC).", "r²SCAN single point with electric field gradients (6 atoms, 968 k-points): 16 s on 4 vCPUs (AMD EPYC).", "r²SCAN single point (6 atoms, 432 k-points): 13 s on 4 vCPUs (AMD EPYC).", "Together these used 4.3 vCPU-minutes."]}}